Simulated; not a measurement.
{"formula": "Co3Al3Si", "space_group": "R-3m", "property": "electric field gradients and quadrupole couplings", "method": {"name": "r²SCAN", "program": "dft", "known_error": "In our tests on 74 crystals, none a known magnet or with a U, 83 quadrupole couplings lay typically 10% from the measured ones, but small ones can be far off, and in four salts with nearly degenerate d orbitals Fe's Mössbauer splittings were mostly 1.6 to 3 times too large."}, "notes": ["The gradients are for atoms at rest. Vzz is the tensor's principal value of largest size. A coupling is the size of eQVzz/h, for the isotope's tabulated quadrupole moment Q (Stone, IAEA, INDC(NDS)-0833, 2021).", "The gradients are those of the magnetic state, whose order, uneven filling of the orbitals or slight distortion can give a site a gradient or an asymmetry that the structure's symmetry forbids. Where it makes a site's atoms differ, the largest is given. An NQR line leaves out the hyperfine field of that order, which would split it.", "The remaining notes are on the crystal's structure and ground state.", "r²SCAN puts the magnetic metals Cr, Fe and Co too low in energy beside many of their compounds, so one that has been made can seem unstable, most of all where that element is among its competing phases.", "r²SCAN can give a metal moments that are too large, or that the real one lacks, and can choose the wrong order."], "caution": "Some of these results are doubtful; see the notes after them.", "values": {"sites": {"Co": {"Vzz_1e21_V_per_m2": -2.07, "asymmetry": 0.95, "isotope": "59Co", "quadrupole_coupling_size_MHz": 21.0, "highest_NQR_line_MHz": 4.07}, "Al": {"Vzz_1e21_V_per_m2": 3.28, "asymmetry": 0.5, "Vzz_axis": "at 67° to its shortest bond (to Co)", "isotope": "27Al", "quadrupole_coupling_size_MHz": 11.6, "highest_NQR_line_MHz": 3.34}, "Si": {"Vzz_1e21_V_per_m2": 3.4, "asymmetry": 0.0}}}, "structure": {"cell": {"a": 7.826, "c": 4.91}, "sites": [["Co", "9d", 0.5, 0, 0.5], ["Al", "9e", 0.5, 0, 0], ["Si", "3a", 0, 0, 0]], "relaxed_in": "r²SCAN", "starting_structure": "a calculated one from the Alexandria database"}, "ground_state": {"method": "r²SCAN", "program": "dft", "energy_above_hull_meV_per_atom": 93, "magnetic_order": "ferromagnetic"}, "notes_on_the_results": {"notes": ["By Löwdin's projections, Al's p orbital along the axis of Vzz holds 0.67 electrons, and the two across it 0.82 each on average. These counts move charge from anions to cations, so they compare only between sites with like neighbours, and to about 0.03 electron. In our tests an imbalance of under 0.2 electron followed the gradient poorly.", "At Co and Si, a coarser mesh of k-points may change the gradient by up to a quarter, or by 0.04 × 10²¹ V/m² where it is small.", "Where the asymmetry is near 1, Vzz's sign and axis say little."]}, "run_times": {"this_property": ["r²SCAN single point with electric field gradients, 2 runs (7 atoms, spin-polarised): 27 s (13×13×13 k-mesh) and 49 s (17×17×17 k-mesh) on 16 vCPUs (AMD EPYC).", "r²SCAN single point (7 atoms, 12×12×12 k-mesh, spin-polarised): 22 s on 16 vCPUs (AMD EPYC).", "Together these used 26 vCPU-minutes."]}}